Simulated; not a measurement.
{"formula": "Sr2CaSbN", "space_group": "P4/mmm", "property": "band gap", "method": {"name": "HSE06, without phonons or spin–orbit coupling, but for the values that name the coupling", "program": "dft"}, "notes": ["The change that spin–orbit coupling makes to the gap is from HSE06 made self-consistent with it.", "In our tests on 16 gaps under 4 eV, HSE06 with the coupling was 0.2 eV narrower than measured on average, and it can be 1 eV narrower in an ionic crystal."], "values": {"band_gap_eV": 0.8, "gap_type": "direct", "valence_top_at": "Γ", "conduction_bottom_at": "Γ", "least_direct_gap_eV": 0.8, "band_gap_with_spin_orbit_eV": 0.69, "least_direct_gap_with_spin_orbit_eV": 0.69}, "structure": {"cell": {"a": 5.16, "c": 4.865}, "sites": [["Sr", "2e", 0, 0.5, 0.5], ["Ca", "1a", 0, 0, 0], ["Sb", "1c", 0.5, 0.5, 0], ["N", "1b", 0, 0, 0.5]], "relaxed_in": "r²SCAN+rVV10", "starting_structure": "a calculated one from the Alexandria database"}, "ground_state": {"method": "r²SCAN+rVV10", "program": "dft", "energy_above_hull_meV_per_atom": 16, "band_gap_eV": 0.42, "band_gap_with_spin_orbit_eV": 0.37, "magnetic_order": "none"}, "notes_on_the_results": {"notes": ["The coupling changes the ground state's gap, and its direct gaps on average, by so little that the bands are taken not to be inverted by it."], "on_the_method": {"known_error": "In our tests on 27 semiconductors to which it gave under 1 eV, HSE06 missed the measured gap by 0.2 eV on average."}}, "run_times": {"this_property": ["HSE06 single point (5 atoms, 108 k-points): 10 s on 16 vCPUs (AMD EPYC).", "HSE06+SOC single point (5 atoms, 108 k-points): 51 s on 16 vCPUs (AMD EPYC).", "Together these used 16 vCPU-minutes."]}}